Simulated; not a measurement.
{"formula": "Ba2Co2Ge2C", "space_group": "P-1", "property": "plasma frequency and Fermi velocity", "method": {"name": "r²SCAN", "program": "The DFT code and BoltzTraP2 26.3.1", "known_error": "In our tests on 28 metals, its plasma frequencies missed the measured ones by 13% in the median and were mostly too high, most of all in the magnets Fe and FeSn, at 1.7 and 2.6 times the measured."}, "notes": ["BoltzTraP2 interpolated the bands from 766 irreducible k-points. The sums over the Fermi surface are at 300 K, without spin–orbit coupling. The plasma frequency is Drude's, unscreened. All electrons are taken to have one mean free path λ, which isn't calculated. Correlations that make electrons heavier are left out.", "The remaining notes are on the crystal's structure and ground state.", "r²SCAN puts the magnetic metals Cr, Fe and Co too low in energy beside many of their compounds, so one that has been made can seem unstable, most of all where that element is among its competing phases."], "values": {"plasma_frequency_eV": 2.82, "rms_fermi_velocity_1e5_m_per_s": 3.75, "resistivity_times_mean_free_path_1e-16_ohm_m2": 24.6, "lowest_plasma_frequency_eV": 1.62, "highest_plasma_frequency_eV": 3.78, "resistivity_times_mean_free_path_along_best_axis_1e-16_ohm_m2": 14.5, "resistivity_times_mean_free_path_along_worst_axis_1e-16_ohm_m2": 62.8}, "structure": {"cell": {"a": 4.239, "b": 6.055, "c": 6.54, "alpha": 97.33, "beta": 106.16, "gamma": 105.52}, "sites": [["Ba", "2i", 0.2519, 0.8032, 0.6792], ["Co", "2i", 0.0486, 0.2678, 0.9282], ["Ge", "2i", 0.4425, 0.6209, 0.1771], ["C", "1a", 0, 0, 0]], "relaxed_in": "r²SCAN", "starting_structure": "a calculated one from the Alexandria database"}, "ground_state": {"method": "r²SCAN", "program": "dft", "energy_above_hull_meV_per_atom": 120, "magnetic_order": "none"}, "notes_on_the_results": {"notes": ["The plasma frequency is 3.78 eV at 9° from a, 2.63 at 16° from the normal to the ac plane and 1.62 at 3° from the normal to the ab plane, with a root mean square of 2.82. On their own k-mesh, these sums have 0.47 states per eV and atom at the Fermi level.", "The resistivity times λ is 14.5 × 10⁻¹⁶ Ω m² at 10° from a, 26.7 at 16° from the normal to the ac plane and 62.8 at 3° from the normal to the ab plane, with a harmonic mean of 24.6."]}, "run_times": {"this_property": ["r²SCAN single point with band energies, 3 runs (7 atoms, 300 k-points): from 15 s (bands at 266 k-points) to 19 s (bands at 320 k-points) on 16 vCPUs (AMD EPYC), summing to 52 s.", "BoltzTraP2, band interpolation and Boltzmann transport, 2 runs (7 atoms, 4 bands): 3 s (266 irreducible k-points) and 5 s (766 irreducible k-points) on 4 vCPUs (AMD EPYC).", "Together these used 14 vCPU-minutes."]}}